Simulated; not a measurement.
{"formula": "Ba2PbB6O12", "space_group": "R-3c", "property": "large polarons", "method": {"name": "r²SCAN, by Fröhlich's model and Feynman's solution of it, from the band masses, the Born charges and the vibrations at Γ", "program": "dft", "known_error": "In our tests on six simple semiconductors and halides, the electrons' coupling lay within 20% of the value that follows from measurements in five (listed by Devreese, arXiv:cond-mat/0004497) and was half of it in CuCl (whose measured phonon we took from memory), and holes, edges of d or f bands and compounds of Pb, Bi or Po weren't tested."}, "notes": ["Spin–orbit coupling is left out. Where an edge is made of the levels of Pb, other than s levels, it can change that carrier's mass severalfold, and the other values change with the mass.", "Masses are in electron masses, at the polar phonons' energy from each band edge, and α is the Fröhlich coupling. The model leaves out short-range forces, which can trap a carrier whatever its α.", "Here k is in the reciprocal vectors of the cell that is given.", "The remaining notes are on the crystal's structure and ground state.", "The gap in r²SCAN is typically 20 to 30% too narrow, by our tests.", "With spin–orbit coupling a gap in r²SCAN is usually too narrow, so it needn't be nearer the real one than the gap without."], "caution": "Some of these results are doubtful; see the notes after them.", "values": {"electron_frohlich_coupling": 5.94, "electron_polaron_binding_meV": null, "electron_polaron_mass_m_e": null, "hole_frohlich_coupling": 7.53, "hole_polaron_binding_meV": null, "hole_polaron_mass_m_e": null, "mean_longitudinal_polar_phonon_meV": 43}, "structure": {"cell": {"a": 7.225, "c": 37.337}, "sites": [["Ba", "12c", 0, 0, 0.1484], ["Pb", "6a", 0, 0, 0.25], ["B", "36f", 0.0389, 0.2134, 0.4599], ["O", "36f", 0.0067, 0.2638, 0.7961], ["O", "36f", 0.0372, 0.2069, 0.5413]], "relaxed_in": "r²SCAN", "starting_structure": "a calculated one from the Materials Project"}, "ground_state": {"method": "r²SCAN", "program": "dft", "energy_above_hull_meV_per_atom": 9, "magnetic_order": "none"}, "notes_on_the_results": {"notes": ["ε∞ is 2.94 and ε₀ is 10.4, and 1/ε∞ − 1/ε₀, as a mean over directions, is 0.241. The longitudinal polar modes that screen most lie between 15 and 184 meV. One mean stands for them only roughly.", "Electrons, at the zone-boundary point k = (0, 0.5, 1): the conductivity mass is 1.4, and α uses ⟨√m⟩² = 1.6. Summed over the polar modes, α is 5.94, and with a mean phonon of 42 meV the length √(ħ/2mω) is 7.6 Å. The polaron is bound by 281 meV, and its mass is 18. With the band's anisotropy, the coupling is taken to add to the polaron's mass as α = 6.89 would in a round band. By direction and band, the masses run from about 0.81 to 4.1 or more, so one mass stands for them only roughly. The polaron's binding and mass count as no value, since so strongly coupled a carrier may well trap itself and hop, which a large polaron's model doesn't describe.", "Holes, at Γ: the conductivity mass is 2.3, and α uses ⟨√m⟩² = 2.4. Summed over the polar modes, α is 7.53, and with a mean phonon of 42 meV the length √(ħ/2mω) is 6.2 Å. The polaron is bound by 373 meV, and its mass is 66. By direction and band, the masses run from about 1.7 to 5.6 or more, so one mass stands for them only roughly. The polaron's binding and mass count as no value, since so strongly coupled a carrier may well trap itself and hop, which a large polaron's model doesn't describe."]}, "run_times": {"this_property": ["r²SCAN DFPT Γ-point phonons, permittivity and Born charges with their ground state (42 atoms, 25 k-points, further k-points of its own for the field's response): 80 s on 16 vCPUs (AMD EPYC).", "r²SCAN single point with band energies, 2 runs (42 atoms, 25 k-points): 22 s (bands at 56 k-points) and 41 s (bands at 98 k-points) on 16 vCPUs (AMD EPYC).", "Together these used 38 vCPU-minutes."]}}